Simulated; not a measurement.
{"formula": "Y2CuSi3", "space_group": "Fmmm", "property": "optical response and colour of a metal", "method": {"name": "r²SCAN", "program": "dft", "known_error": "In our tests on 21 metals, its reflectance near 633 nm missed the measured one by 4 percentage points in the median, but by 19 to 28 in copper, TiN and AuAl₂, and in an earlier test by 38 in VN."}, "notes": ["The spectrum is that of independent particles, without local fields or spin–orbit coupling. The free electrons' damping isn't calculated, but taken as 0.1 eV. The transitions between bands are smeared by 0.1 eV, and their lifetimes, which would smooth peaks and dips, are left out.", "A reflectance is a flat surface's at normal incidence, and the colour is that of its mirror reflection in daylight. They and ε are means over polarisations. The film is free-standing and has that mean ε, and the sunlight is AM1.5G. The sphere is far smaller than the wavelength, and a value for a range is a mean over photon energy. The dip is the lowest clear local minimum from 390 to 750 nm, and its place is only rough.", "The lowest plasmon is taken as the first energy at which ε₁ rises through zero with an ε₂ under 2, or under 5 if that zero is sharp. The strongest peak of energy loss can lie far higher. Over 8 eV ε₁ often grazes zero, so the plasmon can be many eV wide, and another zero could have counted. Its energy hasn't been tested against measurement."], "values": {"unscreened_plasma_energy_of_free_electrons_eV": 3.14, "least_unscreened_plasma_energy_over_polarisations_eV": 3.02, "polarisation_of_plasmon_and_onset": "none, as they are those of the mean ε", "lowest_plasmon_eV": 15.65, "interband_onset_eV": null, "reflectance_percent": {"450 nm": 43, "550 nm": 55, "633 nm": 56, "650 nm": 55}, "permittivity_at_633_nm": {"ε1": 5.2, "ε2": 27}, "dip_in_reflectance": {"wavelength_nm": 430, "reflectance_percent": 42}, "interband_ε2": {"0.5 eV": 45, "0.75 eV": 15, "1 eV": 12, "1.25 eV": 16, "1.5 eV": 20, "2 eV": 27, "3 eV": 13, "5 eV": 9.5}, "colour_CIELAB": {"L*": 79, "a*": -3, "b*": 11, "C*": 11}, "sunlight_absorbed_by_an_opaque_piece_percent": 49, "daylight_through_a_10_nm_film_percent": 21, "width_of_hyperbolic_range_eV": 0.0, "absorption_of_a_small_sphere_in_water_um2_per_um3": {"400 to 700 nm": 15, "700 to 1350 nm": 4.6}, "mean_interband_ε2_from_800_to_2500_nm": 18}, "structure": {"cell": {"a": 7.956, "b": 8.17, "c": 13.785}, "sites": [["Y", "8f", 0.25, 0.25, 0.25], ["Y", "8h", 0, 0.2438, 0], ["Cu", "8i", 0, 0, 0.3334], ["Si", "8i", 0, 0, 0.1693], ["Si", "16n", 0.2439, 0, 0.4154]], "relaxed_in": "r²SCAN", "starting_structure": "a calculated one from the Open Quantum Materials Database"}, "ground_state": {"method": "r²SCAN", "program": "dft", "energy_above_hull_meV_per_atom": 0, "magnetic_order": "none"}, "notes_on_the_results": {"notes": ["The free electrons' plasma energy is 3.14 eV (3.3 along a, 3.0 along b and 3.1 along c). The mean ε₁ first rises through zero at 0.90 eV, but with an ε₂ of 13 that is too damped to count as a plasmon. The lowest zero that is sharp, or has little loss, is the plasmon at 15.65 eV.", "Up to 8 eV, the mean ε₂ of the transitions between bands has local peaks of 28 at 1.9 eV and 15 at 3.7 eV. It is already over 1 at 0.3 eV, the lowest energy that is looked at, so no onset is given. A clear window, in which it stays under 1 just above the plasmon, is looked for only where the plasmon lies under 5 eV.", "At 633 nm, depending on the polarisation, it reflects 57% along a, 54% along b and 57% along c, a contrast of 2 points by the unrounded values.", "The absorption of a small sphere of it in water has no strong, clear peak between 0.5 and 5 eV, but rises to 54 μm² per μm³ by 5 eV. The sphere's plasmon needs ε₁ near −3.5 and a small ε₂.", "From 3.77 eV to 4.89 eV, ε₁ is negative for one polarisation and positive for another, and that is the widest of several such stretches. But to count as hyperbolic it has to be larger in size than ε₂ in both, and no such range is 0.05 eV wide. Within that stretch it comes nearest at 3.96 eV, where ε is −1.7 + 16i along a, 1.4 + 8.9i along b and −2.6 + 17i along c."]}, "run_times": {"this_property": ["r²SCAN single point with independent-particle optics (12 atoms, 256 k-points, 86 empty bands): 35 min on 4 vCPUs (AMD EPYC)."]}}